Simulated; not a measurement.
{"formula": "Rb3ThF7", "space_group": "Cm", "property": "band gap", "method": {"name": "HSE06, without phonons or spin–orbit coupling, but for the values that name the coupling", "program": "dft"}, "notes": ["HSE06's band edges were sought on its k-mesh, at points where the ground state's bands lie at or near their edges, and where its own levels pointed to a narrower gap. So a place that symmetry doesn't fix is usually taken from those bands, and is only rough.", "The change that spin–orbit coupling makes to the gap is from HSE06 made self-consistent with it.", "Coordinates of k are in the reciprocal axes of the conventional cell."], "structure": {"cell": {"a": 9.103, "b": 8.677, "c": 7.463, "beta": 124.68}, "sites": [["Rb", "2a", 0, 0, 0], ["Rb", "4b", 0.0039, 0.2657, 0.5176], ["Th", "2a", 0.4567, 0, 0.983], ["F", "2a", 0.148, 0, 0.7617], ["F", "2a", 0.3658, 0, 0.2139], ["F", "2a", 0.6395, 0, 0.8631], ["F", "4b", 0.1331, 0.3143, 0.2313], ["F", "4b", 0.372, 0.2186, 0.7741]], "relaxed_in": "r²SCAN", "starting_structure": "a calculated one from the Alexandria database"}, "values": {"band_gap_eV": 8.02, "gap_type": "indirect, but nearly direct", "valence_top_at": "near k = (0.94, 0.21, −0.46)", "conduction_bottom_at": "Γ", "least_direct_gap_eV": 8.03, "least_direct_gap_at": "Γ", "band_gap_with_spin_orbit_eV": 7.72, "gap_type_with_spin_orbit": "indirect", "least_direct_gap_with_spin_orbit_eV": 7.76}, "ground_state": {"method": "r²SCAN", "program": "dft", "energy_above_hull_meV_per_atom": 26, "band_gap_eV": 6.76, "band_gap_with_spin_orbit_eV": 6.51, "magnetic_order": "none"}, "notes_on_the_results": {"on_the_method": {"known_error": "In our tests on 19 halides to which it gave over 6 eV, HSE06 was 2 eV narrower than the measured gap on average."}}, "run_times": {"this_property": ["HSE06 single point with band energies, 2 runs (11 atoms): 12 s (16 k-points, bands at 2 k-points) and 19 s (3×3×3 k-mesh, bands at 6 k-points) on 16 vCPUs (AMD EPYC).", "HSE06+SOC single point with band energies (11 atoms, 16 k-points, bands at 2 k-points): 77 s on 16 vCPUs (Intel Xeon).", "Together these used 29 vCPU-minutes."]}}